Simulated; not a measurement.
{"formula": "Mg2CoH5", "space_group": "P4/nmm", "property": "Seebeck coefficient against doping and temperature", "of": {"carriers": "holes"}, "method": {"name": "Boltzmann equation at a constant relaxation time, on HSE06's bands with spin–orbit coupling, as our own script fitted them to its levels and r²SCAN's", "program": "The DFT code and BoltzTraP2 26.3.1", "known_error": "In our tests on 16 doped crystals with gaps under 1 eV in r²SCAN, it missed 66 measured coefficients by 20 μV/K in the median, and nine in ten by under 70."}, "notes": ["BoltzTraP2 interpolated the bands from 129 k-points that symmetry leaves distinct, and misses further points near the edges by about 1 meV.", "Each mass is that of one parabolic band with as many holes and the same conductivity or Seebeck coefficient.", "The values without an axis are for grains of all orientations side by side.", "While one sign of carrier conducts, the coefficient depends on how the relaxation time changes with energy, and not on its length. The second set of values has scattering in proportion to the density of states, which in doped crystals missed measurements by more, nearly always falling short, and sometimes had the wrong sign.", "The highest power factor is sought among the dopings of 10¹⁷ to 10²¹ per cm³ that give the coefficient the carriers' own sign, and leave the Fermi level within 0.5 eV of the gap.", "Doping only moves the Fermi level in the static crystal's bands, which is crude at 10²¹ per cm³. Phonon drag and polarons are left out, and whether the crystal can be so doped or so heated isn't calculated."], "caution": "Some of these results are doubtful; see the notes after them.", "values": {"net_doping_per_cm3": [1e+18, 1e+19, 1e+20, 1e+21], "seebeck_coefficient_microvolt_per_K": {"300 K": [584, 386, 195, 56], "600 K": [668, 470, 274, 102], "900 K": [705, 517, 320, 135]}, "seebeck_coefficient_with_scattering_by_density_of_states_microvolt_per_K": {"300 K": [544, 348, 162, 37], "600 K": [627, 429, 235, 69], "900 K": [653, 474, 278, 97]}, "seebeck_coefficient_by_axis_microvolt_per_K": {"a": {"300 K": [591, 393, 201, 57], "600 K": [674, 476, 280, 106], "900 K": [714, 525, 328, 144]}, "c": {"300 K": [572, 374, 185, 55], "600 K": [658, 460, 265, 95], "900 K": [688, 503, 306, 116]}}, "conductivity_over_relaxation_time_1e18_per_ohm_m_s": {"300 K": [0.015, 0.15, 1.6, 17], "600 K": [0.016, 0.16, 1.6, 17], "900 K": [0.016, 0.16, 1.6, 16]}, "conductivity_over_relaxation_time_by_axis_1e18_per_ohm_m_s": {"a": {"300 K": [0.014, 0.14, 1.5, 17], "600 K": [0.016, 0.16, 1.6, 17], "900 K": [0.016, 0.16, 1.6, 17]}, "c": {"300 K": [0.018, 0.18, 1.8, 17], "600 K": [0.018, 0.18, 1.7, 17], "900 K": [0.017, 0.17, 1.7, 15]}}, "undoped_seebeck_coefficient_microvolt_per_K": {"900 K": -344}, "undoped_seebeck_coefficient_with_scattering_by_density_of_states_microvolt_per_K": {"900 K": -527}, "undoped_seebeck_coefficient_by_axis_microvolt_per_K": {"a": {"900 K": -296}, "c": {"900 K": -419}}, "undoped_conductivity_over_relaxation_time_1e18_per_ohm_m_s": {"900 K": 0.0027}, "undoped_conductivity_over_relaxation_time_by_axis_1e18_per_ohm_m_s": {"a": {"900 K": 0.0024}, "c": {"900 K": 0.0031}}, "undoped_carriers_of_each_sign_per_cm3": {"900 K": 5e+16}, "fermi_level_below_the_valence_band_top_eV": {"300 K": [-0.11, -0.05, 0.02, 0.19], "600 K": [-0.27, -0.15, -0.02, 0.18], "900 K": [-0.45, -0.28, -0.09, 0.16]}, "conductivity_mass_in_electron_masses": {"300 K": [1.8, 1.8, 1.8, 1.7], "600 K": [1.7, 1.7, 1.7, 1.7], "900 K": [1.7, 1.7, 1.7, 1.8]}, "seebeck_mass_in_electron_masses": {"300 K": [2.0, 2.0, 2.0, 1.9], "600 K": [1.9, 1.9, 1.9, 1.8], "900 K": [1.9, 1.9, 1.9, 1.8]}, "highest_power_factor_over_relaxation_time_1e10_W_per_m_K2_s": {"300 K": 6.6, "600 K": 18, "900 K": 30}, "doping_at_that_power_factor_per_cm3": {"300 K": 3e+20, "600 K": 6e+20, "900 K": 8e+20}, "seebeck_coefficient_at_that_power_factor_microvolt_per_K": {"300 K": 128, "600 K": 137, "900 K": 152}, "gap_of_these_bands_eV": 1.32}, "structure": {"origin_choice": 2, "cell": {"a": 4.415, "c": 6.542}, "sites": [["Mg", "2a", 0.75, 0.25, 0], ["Mg", "2b", 0.75, 0.25, 0.5], ["Co", "2c", 0.25, 0.25, 0.2422], ["H", "2c", 0.25, 0.25, 0.0062], ["H", "8j", 0.0092, 0.0092, 0.2704]], "relaxed_in": "r²SCAN", "starting_structure": "a calculated one from the Materials Project"}, "ground_state": {"method": "r²SCAN", "program": "dft", "energy_above_hull_meV_per_atom": 0, "magnetic_order": "none"}, "notes_on_the_results": {"notes": ["The bands are r²SCAN's, corrected by a fit to HSE06's own levels at 56 k-points. Near the edges the fit misses a point that is left out of it by about 2 meV, on average.", "The bands have a gap of 1.32 eV, against a gap of 0.39 eV in r²SCAN with spin–orbit coupling.", "Within 0.3 eV of their top, the valence bands have maxima at Γ (one valley).", "The undoped crystal's own electrons and holes change the coefficient by 10 μV/K or more up to 10¹⁸ per cm³ at 900 K, and the second set's often at heavier doping and lower temperature too. Those values hang on the gap, and on giving electrons and holes the same relaxation time.", "The undoped values hang on the gap, and the coefficient above all on the assumption that electrons and holes have the same relaxation time. At 900 K they hold only for a perfect crystal, since a real one's defects can outnumber so few carriers. At 300 and 600 K the gap is too wide for the sums to give them.", "The remaining notes are on the crystal's structure and ground state.", "In r²SCAN, a gap as narrow as this crystal's is often half the real one, or less."]}, "run_times": {"this_property": ["r²SCAN+SOC single point with band energies, 4 runs (16 atoms, 150 k-points): from 6 s (bands at 10 k-points) to 14 s (bands at 103 k-points) on 16 vCPUs (AMD EPYC), summing to 36 s.", "Gaussian-process model of a hybrid's correction to the bands, 3 runs: 1 s each on 4 vCPUs (AMD EPYC), summing to 3 s.", "HSE06+SOC single point with band energies, 2 runs (16 atoms, 32 k-points, light settings): 40 s (bands at 26 k-points) and 43 s (bands at 20 k-points) on 16 vCPUs (AMD EPYC).", "BoltzTraP2, band interpolation and Boltzmann transport (16 atoms, 4 bands, 129 irreducible k-points): 5 s on 4 vCPUs (AMD EPYC).", "BoltzTraP2, band interpolation and search for valleys (16 atoms, 4 bands, 129 irreducible k-points): 3 s on 4 vCPUs (AMD EPYC).", "Together these used 32 vCPU-minutes."]}}